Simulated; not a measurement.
{"formula": "Hf4Fe3Ru", "space_group": "P4/mmm", "property": "relaxed structure and formation energy", "method": {"name": "r²SCAN", "program": "our DFT code", "known_error": "On magnetic metals in our tests, it missed measured formation enthalpies by 0.08 eV per atom and volumes by 2% on average. Its competing phases and elements may have used any of our builds. Put on one zero, their energies agreed within 0.13 meV per atom in nine of ten, but about one magnetic run in fifty ended in another state."}, "notes": ["A learned potential took the relaxation's first steps, and DFT finished it. No distortion of lower symmetry was looked for, except any that an order of spins or orbitals brings, so the crystal may be unstable against one.", "The values with spin–orbit coupling rest on a further run, with no atom moved and the spins started along c. All the others leave it out. In our tests on six compounds, our DFT code and VASP differed by 0.01 eV per atom on average in the coupling's effect on the formation energy.", "The hull is built from a list of measured and predicted phases of these elements, in the same method. Most of those were relaxed by a learned potential and then loosely by DFT, which in a few left the potential's cell as it was.", "In our tests the cohesive energies of 22 transition metals missed by 0.4 eV per atom on average, and a compound carries its elements' errors in proportion.", "The states at the Fermi level are averaged over about 0.1 eV.", "A label such as Hf1 counts that element's sites, in the structure's order.", "The formation energy is relative to hcp Hf, ferromagnetic bcc Fe and hcp Ru.", "Our list of phases has no other structure of this formula, so none was compared.", "r²SCAN puts the magnetic metals Cr, Fe and Co too low in energy beside many of their compounds, so one that has been made can seem unstable, most of all where that element is among its competing phases. In our tests, the formation energies of CoSb, Co₂P, Zr₂Co, HfCo₂, FeGe, FeSi and Cr₃Si lay about 0.1 to 0.2 eV per atom above measured ones, but those of Pt's alloys with Cr or Fe (CrPt₃, FePt, FePt₃ and Fe₃Pt) lay about as far below.", "r²SCAN can give a metal moments that are too large, or that the real one lacks, and can choose the wrong order."], "values": {"formation_energy_eV_per_atom": -0.312, "energy_above_hull_meV_per_atom": 48, "cohesive_energy_eV_per_atom": 6.03, "band_gap_eV": 0.0, "states_at_fermi_level_per_eV_per_atom": 0.23, "unenhanced_sommerfeld_coefficient_mJ_per_K2_per_mol_of_atoms": 0.53, "density_g_per_cm3": 12.89, "volume_Å3_per_atom": 15.82, "magnetic_order": "antiferromagnetic", "kind_of_order_is_decided_in_this_method": true, "net_moment_μB_per_formula_unit": 0.0, "formation_energy_with_spin_orbit_eV_per_atom": -0.324, "band_gap_with_spin_orbit_eV": 0.0, "states_at_fermi_level_with_spin_orbit_per_eV_per_atom": 0.26, "dimensions_of_bonding": 3, "is_polar": false, "nearest_neighbours_Å": {"Hf–Fe": 2.72, "Hf–Ru": 2.78}, "neighbours": {"Hf1": "8 Fe at 2.73 Å and 6 Hf (2 at 3.10 and 4 at 3.17 Å)", "Hf2": "4 Fe at 2.72 Å, 4 Ru at 2.78 Å and 6 Hf (1 at 3.10, 4 at 3.17 and 1 at 3.27 Å)", "Fe1": "8 Hf at 2.73 Å and 6 Fe (2 at 3.11 and 4 at 3.17 Å)", "Fe2": "8 Hf (4 at 2.72 and 4 at 2.73 Å), 5 Fe (1 at 3.11 and 4 at 3.17 Å) and 1 Ru at 3.17 Å", "Ru": "8 Hf at 2.78 Å, 2 Fe at 3.17 Å and 4 Ru at 3.17 Å"}, "lowest_mixture_of_other_formulas": [{"formula": "HfFe2", "space_group": "Fd-3m", "share_of_atoms": 0.562, "formation_energy_eV_per_atom": -0.256, "structure_is_from": "the Materials Project"}, {"formula": "HfRu", "space_group": "Pm-3m", "share_of_atoms": 0.25, "formation_energy_eV_per_atom": -0.864, "structure_is_from": "the Materials Project"}, {"formula": "Hf", "share_of_atoms": 0.188}], "energy_above_that_mixture_meV_per_atom": 48}, "structure": {"cell": {"a": 3.174, "c": 12.56}, "sites": [["Hf", "2g", 0, 0, 0.1232], ["Hf", "2g", 0, 0, 0.3697], ["Fe", "1c", 0.5, 0.5, 0], ["Fe", "2h", 0.5, 0.5, 0.2475], ["Ru", "1d", 0.5, 0.5, 0.5]], "relaxed_in": "r²SCAN", "before_relaxation": {"source": "a calculated one from the Alexandria database", "space_group": "P4/mmm", "cell": {"a": 3.174, "c": 12.606}, "sites": [["Hf", "2g", 0, 0, 0.1229], ["Hf", "2g", 0, 0, 0.3691], ["Fe", "1c", 0.5, 0.5, 0], ["Fe", "2h", 0.5, 0.5, 0.2471], ["Ru", "1d", 0.5, 0.5, 0.5]]}}, "notes_on_the_results": {"notes": ["Its electrons could fill whole bands, but these overlap the next by at least 0.73 eV."]}, "run_times": {"relaxation_and_ground_state": ["The learned potential PET-OMat, first guess at the structure, which DFT may not use (8 atoms): 10 s on 4 vCPUs (AMD EPYC).", "Our DFT code, r²SCAN single point, 2 runs (8 atoms, spin-polarised): 50 s (288 k-points, light settings) and 3.5 min (72 k-points) on 4 vCPUs (AMD EPYC).", "Our DFT code, r²SCAN single point, 4 runs (16 atoms, spin-polarised, light settings): from 27 s (200 k-points) to 60 s (196 k-points) on 16 vCPUs (AMD EPYC), summing to 3.3 min.", "Our DFT code, r²SCAN relaxation, 8 runs (spin-polarised): from 18 s (8 atoms, 256 k-points, 7 steps) to 1.7 min (16 atoms, 360 k-points, 4 steps) on 16 vCPUs (AMD EPYC), summing to 7.3 min.", "Our DFT code, r²SCAN single point, 17 runs: from 12 s (8 atoms, 324 k-points, light settings) to 1.8 min (16 atoms, 162 k-points, spin-polarised, light settings) on 4 vCPUs (AMD EPYC), summing to 11 min.", "Our DFT code, r²SCAN single point, 7 runs (16 atoms, spin-polarised): from 25 s (216 k-points, light settings) to 83 s (360 k-points) on 16 vCPUs (AMD EPYC), summing to 5.7 min.", "Our DFT code, r²SCAN single point with band energies, 4 runs (16 atoms, 392 k-points, spin-polarised): from 67 s (bands at 28 k-points) to 2.0 min (bands at 321 k-points) on 16 vCPUs (AMD EPYC), summing to 5.7 min.", "Our DFT code, r²SCAN single point with density of states (16 atoms, 98 k-points, 784-point k-mesh for the density of states, spin-polarised): 27 s on 16 vCPUs (AMD EPYC).", "Our DFT code, r²SCAN+SOC single point with density of states (16 atoms, 98 k-points, 784-point k-mesh for the density of states): 2.5 min on 16 vCPUs (AMD EPYC).", "Together these used 7.7 vCPU-hours."]}}